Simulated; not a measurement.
{"formula": "Au5In3", "space_group": "Cmmm", "property": "optical response and colour of a metal", "method": {"name": "r²SCAN", "program": "dft", "known_error": "In our tests on 21 metals, its reflectance near 633 nm missed the measured one by 4 percentage points in the median, but by 19 to 28 in copper, TiN and AuAl₂, and in an earlier test by 38 in VN."}, "notes": ["The spectrum is that of independent particles, without local fields or spin–orbit coupling. The free electrons' damping isn't calculated, but taken as 0.1 eV. The transitions between bands are smeared by 0.1 eV, and their lifetimes, which would smooth peaks and dips, are left out.", "A reflectance is a flat surface's at normal incidence, and the colour is that of its mirror reflection in daylight. They and ε are means over polarisations. The film is free-standing and has that mean ε, and the sunlight is AM1.5G. The sphere is far smaller than the wavelength, and a value for a range is a mean over photon energy.", "r²SCAN puts the filled d bands of Au too high, so any transitions from them begin too low, in a true metal by some tenths of an eV.", "The lowest plasmon is taken as the first energy at which ε₁ rises through zero with an ε₂ under 2, or under 5 if that zero is sharp. The strongest peak of energy loss can lie far higher. Over 8 eV ε₁ often grazes zero, so the plasmon can be many eV wide, and another zero could have counted. Its energy hasn't been tested against measurement."], "values": {"unscreened_plasma_energy_of_free_electrons_eV": 7.64, "least_unscreened_plasma_energy_over_polarisations_eV": 6.99, "polarisation_of_plasmon_and_onset": "along a", "lowest_plasmon_eV": 10.17, "interband_onset_eV": null, "reflectance_percent": {"450 nm": 76, "550 nm": 78, "633 nm": 80, "650 nm": 80}, "permittivity_at_633_nm": {"ε1": -22, "ε2": 16}, "interband_ε2": {"0.5 eV": 125, "0.75 eV": 51, "1 eV": 31, "1.25 eV": 24, "1.5 eV": 21, "2 eV": 14, "3 eV": 6.2, "5 eV": 4.1}, "plasmonic_quality_−ε1/ε2_at_633_nm": 1.4, "colour_CIELAB": {"L*": 91, "a*": 0, "b*": 2, "C*": 2}, "sunlight_absorbed_by_an_opaque_piece_percent": 17, "daylight_through_a_10_nm_film_percent": 23, "width_of_hyperbolic_range_eV": 0.0, "absorption_of_a_small_sphere_in_water_um2_per_um3": {"400 to 700 nm": 12, "700 to 1350 nm": 2.0}, "mean_interband_ε2_from_800_to_2500_nm": 41}, "structure": {"cell": {"a": 7.604, "b": 8.953, "c": 4.537}, "sites": [["Au", "2a", 0, 0, 0], ["Au", "4e", 0.25, 0.25, 0], ["Au", "4h", 0.2795, 0, 0.5], ["In", "2b", 0.5, 0, 0], ["In", "4j", 0, 0.2187, 0.5]], "relaxed_in": "r²SCAN", "starting_structure": "a calculated one from the Alexandria database"}, "ground_state": {"method": "r²SCAN", "program": "dft", "energy_above_hull_meV_per_atom": 103, "magnetic_order": "none"}, "notes_on_the_results": {"notes": ["The free electrons' plasma energy is 7.64 eV (8.1 along a, 7.0 along b and 7.7 along c). The plasmon is given for light polarised along a, where the crystal conducts best. With the transitions between bands, the lowest plasmon lies at 10.17 eV, where that polarisation's ε₁ rises through zero and ε₂, with the free electrons' part, is 1.9.", "Up to 8 eV, the mean ε₂ of the transitions between bands has a local peak of 4.8 at 6.3 eV. For light polarised along a, the ε₂ of the transitions between bands is already over 1 at 0.3 eV, the lowest energy that is looked at, so no onset is given. A clear window, in which it stays under 1 just above the plasmon, is looked for only where the plasmon lies under 5 eV.", "At 633 nm, depending on the polarisation, it reflects 83% along a, 77% along b and 80% along c, a contrast of 5 points by the unrounded values.", "Between 0.5 and 5 eV, a small sphere of it in water absorbs with its most prominent peak at 4.16 eV, where its cross-section for each volume is 120 μm² per μm³ and ε is −2.8 + 3.5i for the polarisation that absorbs most. The sphere's plasmon needs ε₁ near −3.5 and a small ε₂.", "The remaining notes are on the crystal's structure and ground state.", "Started from a learned potential's guess instead, DFT relaxes the crystal into another form, with space group Cmmm and 19.90 Å³ per atom, which is 8 meV per atom lower.", "Another structure of this formula, one from Alexandria in space group Cmcm, lies 69 meV per atom below the crystal."]}, "run_times": {"this_property": ["r²SCAN single point with independent-particle optics (8 atoms, 384 k-points, 192-point k-mesh for the optics, 115 bands, k·p interpolation between the k-points): 92 s on 4 vCPUs (Intel Xeon)."]}}